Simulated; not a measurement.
{"formula": "SbBrF8", "space_group": "Pcca", "property": "orbital make-up of the electronic states", "method": {"name": "r²SCAN+rVV10, with Löwdin's projections of the states", "program": "our DFT code", "known_error": "In our tests on 61 crystals, our DFT code and VASP agreed within 0.05 eV on a centre and 1 point on a share nine times in ten, but another choice of orbitals often changes a share by 10 to 60% of itself, and typically moves a centre by 0.1 eV, or by 0.3 for an early metal's d and 0.7 for a metal's p."}, "notes": ["Our DFT code projects the states on free atoms' orbitals, made orthogonal by Löwdin's method, and our own script averages over energy, so counts and shares are approximate.", "A shell's centre is the mean energy of the middle 80% of its filled states, over all its element's atoms, and its marks are the means around their 10% and 90% points. Its count includes its share of the bonds, so a formally empty shell has one too.", "What a shell has below the lowest energy that is counted, as in the 2s bands of N, O and F, is left out, so its count can be short.", "Energies are from the valence-band top, and states are counted down to −12 eV, or −17 for Sb 5s. A shell may have gaps between its marks, so its centre is a mean and needn't be a level. Weight in a distant band can pull a mark far out, and the centre too.", "The shares of the highest filled and the lowest empty state are means over any states that are degenerate with them. Those within 0.3 eV can differ, since a flatter band nearby can outweigh that state.", "The rest of the states lies in shells that aren't named, such as most elements' outer s, or in no orbital, as between the atoms.", "These states are calculated without spin–orbit coupling, which would split Br 4p and Sb 5p.", "The remaining notes are on the crystal's structure and ground state.", "In a crystal of molecules, the gap in r²SCAN+rVV10 was typically 35 to 45% narrower than by G₀W₀ in our tests."], "structure": {"cell": {"a": 9.727, "b": 5.764, "c": 10.623}, "sites": [["Sb", "4c", 0, 0.3948, 0.25], ["Br", "4d", 0.25, 0, 0.0334], ["F", "8f", 0.1029, 0.3756, 0.3988], ["F", "8f", 0.1124, 0.1428, 0.1836], ["F", "8f", 0.1186, 0.3832, 0.6817], ["F", "8f", 0.1393, 0.1168, 0.922]], "relaxed_in": "r²SCAN+rVV10", "starting_structure": "a measured one from the Crystallography Open Database"}, "values": {"filled_shells": {"Sb 5s": {"electrons_per_atom": 0.6, "centre_eV": -8.04, "lower_mark_eV": -8.3, "upper_mark_eV": -6.6}, "Sb 5p": {"electrons_per_atom": 0.8, "centre_eV": -4.68, "lower_mark_eV": -5.6, "upper_mark_eV": -3.1}, "Br 4p": {"electrons_per_atom": 3.2, "centre_eV": -3.79, "lower_mark_eV": -7.3, "upper_mark_eV": 0.0}, "F 2p": {"electrons_per_atom": 5.5, "centre_eV": -3.03, "lower_mark_eV": -5.8, "upper_mark_eV": -1.6}}, "shares_within_0.3_eV_of_the_valence_band_top_percent": {"Br 4p": 62, "F 2p": 37, "the rest": 1}, "shares_within_0.3_eV_of_the_conduction_band_bottom_percent": {"Br 4p": 54, "F 2p": 31, "Sb 5s": 6, "Sb 5p": 1, "the rest": 8}, "shares_of_the_highest_filled_state_percent": {"Br 4p": 59, "F 2p": 40, "the rest": 1}, "shares_of_the_lowest_empty_state_percent": {"Br 4p": 56, "F 2p": 30, "Sb 5s": 6, "Sb 5p": 1, "the rest": 7}}, "ground_state": {"method": "r²SCAN+rVV10", "program": "our DFT code", "energy_above_hull_meV_per_atom": 0, "magnetic_order": "none"}, "notes_on_the_results": {"notes": ["The remaining notes are on the crystal's structure and ground state.", "Its volume ends 7% smaller than in the measured structure from which it began. The calculation leaves out thermal and zero-point expansion."]}, "run_times": {"this_property": ["Our DFT code, r²SCAN+rVV10 single point with density of states (40 atoms, 45 k-points, 360-point k-mesh for the density of states): 3.2 min on 16 vCPUs (Intel Xeon)."]}}